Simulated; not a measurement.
{"formula": "C10H6BrN3S", "space_group": "P-1", "property": "effective masses", "method": {"name": "r²SCAN+rVV10 without spin–orbit coupling or phonons, as the bare bands' conductivity masses, averaged over each edge's carriers at 300 K", "program": "The DFT code and BoltzTraP2 26.3.1", "known_error": "We have no test on crystals of molecules or on bands as narrow as its electrons', whose masses depend strongly on the functional, and whose real carriers often hop as small polarons."}, "notes": ["A carrier's mass is the harmonic mean over directions.", "The distance to the next band is the least at one k-point, among the states within 0.1 eV of the edge.", "Coordinates of k are in the reciprocal axes of the conventional cell.", "The remaining notes are on the crystal's structure and ground state.", "In a crystal of molecules, the gap in r²SCAN+rVV10 was typically 35 to 45% narrower than by G₀W₀ in our tests."], "caution": "Some of these results are doubtful; see the notes after them.", "structure": {"cell": {"a": 6.657, "b": 8.08, "c": 9.369, "alpha": 86, "beta": 89.17, "gamma": 76.94}, "sites": [["C", "2i", 0.0061, 0.2907, 0.4595], ["C", "2i", 0.0916, 0.4933, 0.7827], ["C", "2i", 0.1151, 0.4391, 0.2583], ["C", "2i", 0.1414, 0.0899, 0.6714], ["C", "2i", 0.1691, 0.3323, 0.3805], ["C", "2i", 0.2009, 0.6438, 0.5812], ["C", "2i", 0.2524, 0.5324, 0.7025], ["C", "2i", 0.3203, 0.894, 0.863], ["C", "2i", 0.3502, 0.0747, 0.6664], ["C", "2i", 0.4537, 0.9607, 0.7774], ["H", "2i", 0.1239, 0.4077, 0.8782], ["H", "2i", 0.2366, 0.4729, 0.1921], ["H", "2i", 0.3291, 0.2872, 0.4113], ["H", "2i", 0.4126, 0.4792, 0.7299], ["H", "2i", 0.3813, 0.0688, 0.207], ["H", "2i", 0.4291, 0.1434, 0.5897], ["N", "2i", 0.0088, 0.8109, 0.4192], ["N", "2i", 0.211, 0.8073, 0.3898], ["N", "2i", 0.3255, 0.7083, 0.4853], ["S", "2i", 0.0659, 0.9685, 0.813], ["Br", "2i", 0.3888, 0.7347, 0.0188]], "relaxed_in": "r²SCAN+rVV10", "starting_structure": "a measured one from the Crystallography Open Database"}, "values": {"electron_mass_mₑ": 4.6, "electron_masses_by_direction_mₑ": {"at 15° from [10−1]": 2.6, "at 21° from [1−10]": 4.6, "at 15° from [111]": 23}, "electron_density_of_states_mass_mₑ": 5.9, "effective_density_of_conduction_states_at_300_K_per_cm3": 3.6e+20, "conduction_bottom_at": "Γ", "distance_to_the_next_conduction_band_eV": 0.06, "hole_mass_mₑ": 2.5, "hole_masses_by_direction_mₑ": {"at 23° from [1−11]": 0.96, "at 9° from [111]": 8.7, "at 27° from the normal to the bc plane": 16}, "hole_density_of_states_mass_mₑ": 5.6, "effective_density_of_valence_states_at_300_K_per_cm3": 3.3e+20, "valence_top_at": "near k = (0.37, 0.38, −0.17)", "distance_to_the_next_valence_band_eV": 0.08}, "ground_state": {"method": "r²SCAN+rVV10", "program": "dft", "energy_above_hull_meV_per_atom": 370, "magnetic_order": "none"}, "notes_on_the_results": {"notes": ["HSE06 puts the valence top at zone-boundary point k = (0.5, 0.5, 0), so the holes' masses may differ from these.", "The remaining notes are on the crystal's structure and ground state.", "Its volume ends 6% smaller than in the measured structure from which it began. The calculation leaves out thermal and zero-point expansion."]}, "run_times": {"this_property": ["r²SCAN+rVV10 single point with band energies, 6 runs (42 atoms, 24 k-points): from 7 s (bands at 1 k-point) to 41 s (bands at 320 k-points) on 16 vCPUs, summing to 2.5 min.", "BoltzTraP2, band interpolation and Boltzmann transport (42 atoms, 4 bands, 585 irreducible k-points): 6 s on 4 vCPUs (AMD EPYC).", "Together these used 40 vCPU-minutes."]}}